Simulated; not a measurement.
{"formula": "BiNbO4", "space_group": "Cmc2_1", "property": "effective masses", "method": {"name": "r²SCAN without spin–orbit coupling or phonons, as the bare bands' conductivity masses, averaged over each edge's carriers at 300 K", "program": "The DFT code and BoltzTraP2 26.3.1", "known_error": "Without spin–orbit coupling, masses in compounds of Tl, Pb, Bi, Po or At can be far off, and in our tests on two lead chalcogenides were about four times the measured ones or more."}, "notes": ["A carrier's mass is the harmonic mean over directions.", "The distance to the next band is the least at one k-point, among the states within 0.1 eV of the edge.", "Spin–orbit coupling on its heavy atoms can change the masses markedly.", "Values are capped at 50 mₑ. A heavier mass is only rough, and the interpolation's noise can make it far too light.", "Coordinates of k are in the reciprocal axes of the conventional cell.", "The remaining notes are on the crystal's structure and ground state.", "With spin–orbit coupling a gap in r²SCAN is usually too narrow, so it needn't be nearer the real one than the gap without."], "caution": "Some of these results are doubtful; see the notes after them.", "structure": {"cell": {"a": 3.915, "b": 15.106, "c": 5.645}, "sites": [["Bi", "4a", 0, 0.1923, 0], ["Nb", "4a", 0, 0.4177, 0.0444], ["O", "4a", 0, 0.0933, 0.582], ["O", "4a", 0, 0.3009, 0.276], ["O", "4a", 0, 0.3241, 0.806], ["O", "4a", 0, 0.4805, 0.3622]], "relaxed_in": "r²SCAN", "starting_structure": "a calculated one from the Open Quantum Materials Database"}, "values": {"electron_mass_mₑ": 1.0, "electron_masses_by_direction_mₑ": {"along a": 0.45, "along c": 1.4, "along b": "over 50"}, "electron_density_of_states_mass_mₑ": 2.6, "effective_density_of_conduction_states_at_300_K_per_cm3": 1e+20, "conduction_bottom_at": "Γ", "distance_to_the_next_conduction_band_eV": 0.21, "hole_mass_mₑ": 2.2, "hole_masses_by_direction_mₑ": {"along a": 0.95, "along c": 6.0, "along b": 8.8}, "hole_density_of_states_mass_mₑ": 4.4, "effective_density_of_valence_states_at_300_K_per_cm3": 2.3e+20, "valence_top_at": "near k = (0.46, 0.05, 0.04)", "distance_to_the_next_valence_band_eV": 0.02}, "ground_state": {"method": "r²SCAN", "program": "dft", "energy_above_hull_meV_per_atom": 25, "magnetic_order": "none"}, "notes_on_the_results": {"notes": ["Electrons, whose edge lies at Γ: 0.45 mₑ along a, 1.42 along c and 320 along b, with a harmonic mean of 1.02. Their density-of-states mass, with all bands and valleys, is 2.55 mₑ. At the edge's own wavevector, the next band lies 0.34 eV higher. Among the states within 0.1 eV of the edge, that vertical distance falls to about 0.21 eV.", "HSE06 puts the conduction bottom at zone-boundary point k = (0, 1, 0), so the electrons' masses may differ from these.", "With spin–orbit coupling the conduction bottom is at a point near k = (0, 0.96, 0), so the electrons' masses may differ from these.", "The remaining notes are on the crystal's structure and ground state.", "The crystal lies 25 meV per atom above another structure of this formula, a measured one (COD 1532718) in space group Pnna.", "Without spin–orbit coupling, a wide gap in r²SCAN of an oxide of Bi is typically within about 10% of the measured edge of absorption."]}, "run_times": {"this_property": ["r²SCAN single point with band energies, 3 runs (12 atoms, 48 k-points): from 9 s (bands at 2 k-points) to 41 s (bands at 80 k-points) on 4 vCPUs, summing to 76 s.", "r²SCAN single point with band energies, 4 runs (12 atoms, 48 k-points): from 23 s (bands at 253 k-points) to 26 s (bands at 277 k-points) on 16 vCPUs, summing to 96 s.", "BoltzTraP2, band interpolation and Boltzmann transport (12 atoms, 6 bands, 669 irreducible k-points): 46 s on 4 vCPUs (Intel Xeon).", "Together these used 34 vCPU-minutes."]}}